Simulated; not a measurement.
{"formula": "IrV3O9", "space_group": "C2/c", "property": "point defect", "of": {"defect": "O vacancy", "site": ["O", "8f", 0.1026, 0.3922, 0.9095]}, "method": {"name": "HSE06 supercell at one k-point, with the atoms held where r²SCAN left them after a search in PBEsol, and corrected for its size", "program": "VASP 6.6.1, with our DFT code for the band gap and the permittivities, and pydefect 0.10.1 for the correction", "known_error": "Seven anion vacancies' levels were 0.5 eV from measured ones on average."}, "notes": ["Charges from +2 to 0 were calculated, in a supercell of 78 atoms whose images lie 10.1 Å apart. There, at one mean-value k-point, away from Γ, VASP relaxed eight defect structures with PBEsol, and then, with r²SCAN, the best at each charge that the defect held. A relaxation stops, often at its first step in the second functional, once it is predicted to gain under 4 meV more in the first or 8 meV in the second, and that gain is counted. One that runs out of steps may have up to 50 meV left. The size correction (after Kumagai and Oba) uses a static permittivity of 10.7 to 13.1 by axis. Of three sites it is on the one that is lowest at a charge of +2, by 1.21 and 1.22 eV in PBEsol. Its other charges were started only there, and on another site its levels may differ. Of the five sites that O has, only three were calculated."], "caution": "Some of these results are doubtful; see the notes after them.", "values": {"host_band_gap_eV": 1.67, "stable_charges": [0], "further_charges_may_be_stable": true, "transition_levels": []}, "structure": {"cell": {"a": 14.072, "b": 6.981, "c": 10.053, "beta": 126}, "sites": [["Ir", "4c", 0.25, 0.25, 0], ["V", "4e", 0, 0.4746, 0.25], ["V", "8f", 0.1221, 0.1002, 0.1814], ["O", "4a", 0, 0, 0], ["O", "8f", 0.0732, 0.327, 0.1953], ["O", "8f", 0.1026, 0.3922, 0.9095], ["O", "8f", 0.1619, 0.0392, 0.8418], ["O", "8f", 0.2314, 0.1254, 0.1613]], "relaxed_in": "r²SCAN", "starting_structure": "a calculated one from the Alexandria database"}, "ground_state": {"method": "r²SCAN", "program": "our DFT code", "energy_above_hull_meV_per_atom": 4, "magnetic_order": "none"}, "notes_on_the_results": {"notes": ["VASP then ran HSE06 on one of the defect's structures and on the perfect cell, with the atoms held. Those are the states that were stable in r²SCAN or might become so, and the hybrid hasn't tested any other charge. The valence-band top is the perfect cell's highest level, moved by r²SCAN's step from its k-point to the true top, and the gap of 1.7 eV is HSE06's by our DFT code. These values leave out spin–orbit coupling, which narrows the ground state's gap by 0.07 eV.", "The defect is neutral at every Fermi level, with no level found in the gap. No positive state was found to be stable in the gap. No negative state was found to be stable in the gap.", "Counting from the valence-band top, the study from r²SCAN's energies, in the same gap, has no level in the gap.", "At a charge of 0, its nearest V (at first 1.67 Å away) moves about 0.35 Å inwards, and its nearest Ir (at first 1.97 Å away) moves about 0.5 Å inwards.", "At a charge of 0, HSE06 leaves a force of 1.0 eV/Å, net of any in the perfect cell, on an atom, so that state might gain up to some tenths of an eV by relaxing.", "No run was made at a negative charge, since the search stops where PBEsol shows no level of the defect's own for more electrons, so such a state isn't ruled out.", "The study in r²SCAN has these doubts, which the hybrid hasn't tested. At a charge of +2, the V that has lost its O may regain a fourth bond by sharing an anion from nearby. Two thirds of such vacancies relaxed to that form in our runs, but no starting structure had it, and this one may have missed it. Of eight that missed it and were repeated in a larger supercell, two reached it there, in zircon-type YVO₄ and ScVO₄, and their energies fell by 1.7 and 1.0 eV. So here the energy at +2 may be too high, and a level too low or missing.", "The remaining notes are on the crystal's structure and ground state.", "In our tests on compounds of Rh, Ir, Pd, Pt or Au with oxygen or a halogen, so narrow a gap in r²SCAN was typically 45 to 65% narrower than HSE06's, which may itself be too wide."]}, "run_times": {"this_property": ["Our DFT code, r²SCAN single point (26 atoms, 30 k-points): 15 s on 4 vCPUs (Intel Xeon).", "Our DFT code, HSE06 single point with band energies (26 atoms, 45 k-points, bands at 3 k-points): 7.9 min on 16 vCPUs (Intel Xeon).", "Our DFT code, r²SCAN single point with band energies (26 atoms, 60 k-points, bands at 4 k-points): 13 s on 16 vCPUs (Intel Xeon).", "Our DFT code, r²SCAN DFPT Γ-point phonons, permittivity and Born charges with their ground state (26 atoms, 60 k-points, further k-points of its own for the field's response): 5.2 min on 16 vCPUs (Intel Xeon).", "pydefect, finite-size charge corrections, 5 runs: 2 s each on 4 vCPUs, summing to 10 s.", "Its runs, timed or not, include those on the perfect crystal, and the semilocal search for the defect's structures."]}}